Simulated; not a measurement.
{"formula": "Sc2Co3Sn", "space_group": "P6_3/mmc", "property": "plasma frequency and Fermi velocity", "method": {"name": "r²SCAN", "program": "The DFT code and BoltzTraP2 26.3.1", "known_error": "In our tests on 28 metals, its plasma frequencies missed the measured ones by 13% in the median and were mostly too high, most of all in the magnets Fe and FeSn, at 1.7 and 2.6 times the measured."}, "notes": ["BoltzTraP2 interpolated the bands from 1524 irreducible k-points. The sums over the Fermi surface are at 300 K, without spin–orbit coupling. The plasma frequency is Drude's, unscreened. All electrons are taken to have one mean free path λ, which isn't calculated. Correlations that make electrons heavier are left out.", "These are the figures of the magnetic order that is given, and can change much with that order.", "The remaining notes are on the crystal's structure and ground state.", "r²SCAN puts the magnetic metals Cr, Fe and Co too low in energy beside many of their compounds, so one that has been made can seem unstable, most of all where that element is among its competing phases.", "r²SCAN can give a metal moments that are too large, or that the real one lacks, and can choose the wrong order."], "structure": {"cell": {"a": 5.09, "c": 8.49}, "sites": [["Sc", "4f", "1/3", "2/3", 0.0741], ["Co", "6h", 0.8207, 0.6414, 0.25], ["Sn", "2a", 0, 0, 0]], "relaxed_in": "r²SCAN", "starting_structure": "a guess, made by putting other elements into another crystal's structure, and relaxing or resizing it with learned potentials"}, "values": {"plasma_frequency_eV": 2.71, "rms_fermi_velocity_1e5_m_per_s": 2.91, "resistivity_times_mean_free_path_1e-16_ohm_m2": 22.0, "lowest_plasma_frequency_eV": 2.21, "highest_plasma_frequency_eV": 3.51, "resistivity_times_mean_free_path_along_best_axis_1e-16_ohm_m2": 14.7, "resistivity_times_mean_free_path_along_worst_axis_1e-16_ohm_m2": 29.3, "spin_polarisation_of_current_percent": 21}, "ground_state": {"method": "r²SCAN", "program": "dft", "energy_above_hull_meV_per_atom": 41, "magnetic_order": "ferromagnetic"}, "notes_on_the_results": {"notes": ["The plasma frequency is 2.21 eV in the ab plane and 3.51 along c, with a root mean square of 2.71.", "The resistivity times λ is 29.3 × 10⁻¹⁶ Ω m² in the ab plane and 14.7 along c, with a harmonic mean of 22.0.", "The mean plasma frequency is 2.11 eV for the majority spin and 1.70 eV for the minority spin, which add in squares. In these sums the two spins have 0.27 and 0.26 states per eV and atom, with root-mean-square velocities of 3.18 and 2.60 × 10⁵ m/s. With one relaxation time, the current's spin polarisation is 21%, in favour of the majority spin."]}, "run_times": {"this_property": ["r²SCAN single point with band energies, 13 runs (12 atoms, 600 k-points, spin-polarised): from 20 s (bands at 222 k-points) to 58 s (bands at 320 k-points) on 16 vCPUs (AMD EPYC), summing to 7.5 min.", "BoltzTraP2, band interpolation and Boltzmann transport, 5 runs (12 atoms, 14 bands): from 6 s (105 irreducible k-points) to 32 s (1,524 irreducible k-points) on 4 vCPUs (Intel Xeon), summing to 62 s.", "Together these used 2.1 vCPU-hours."]}}